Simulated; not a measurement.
{"formula": "VMoNi4", "space_group": "C2/m", "property": "plasma frequency and Fermi velocity", "method": {"name": "r²SCAN", "program": "The DFT code and BoltzTraP2 26.3.1", "known_error": "In our tests on 28 metals, its plasma frequencies missed the measured ones by 13% in the median and were mostly too high, most of all in the magnets Fe and FeSn, at 1.7 and 2.6 times the measured."}, "notes": ["BoltzTraP2 interpolated the bands from 2018 irreducible k-points. The sums over the Fermi surface are at 300 K, without spin–orbit coupling. The plasma frequency is Drude's, unscreened. All electrons are taken to have one mean free path λ, which isn't calculated. Correlations that make electrons heavier are left out."], "values": {"plasma_frequency_eV": 5.02, "rms_fermi_velocity_1e5_m_per_s": 4.02, "resistivity_times_mean_free_path_1e-16_ohm_m2": 8.26, "lowest_plasma_frequency_eV": 3.4, "highest_plasma_frequency_eV": 5.96, "resistivity_times_mean_free_path_along_best_axis_1e-16_ohm_m2": 6.23, "resistivity_times_mean_free_path_along_worst_axis_1e-16_ohm_m2": 18.4}, "structure": {"cell": {"a": 7.995, "b": 3.605, "c": 5.076, "beta": 108.6}, "sites": [["V", "2a", 0, 0, 0], ["Mo", "2c", 0, 0, 0.5], ["Ni", "4i", 0.3297, 0, 0.1625], ["Ni", "4i", 0.3321, 0, 0.6688]], "relaxed_in": "r²SCAN", "starting_structure": "a calculated one from the Alexandria database"}, "ground_state": {"method": "r²SCAN", "program": "dft", "energy_above_hull_meV_per_atom": 21, "magnetic_order": "none"}, "notes_on_the_results": {"notes": ["The plasma frequency is 5.96 eV along c, 5.34 along b and 3.40 normal to the bc plane, with a root mean square of 5.02. On their own k-mesh, these sums have 0.69 states per eV and atom at the Fermi level.", "The resistivity times λ is 6.23 × 10⁻¹⁶ Ω m² along c, 6.74 along b and 18.4 normal to the bc plane, with a harmonic mean of 8.26."]}, "run_times": {"this_property": ["r²SCAN single point with band energies, 3 runs (6 atoms, 675 k-points): from 23 s (bands at 262 k-points) to 25 s (bands at 320 k-points) on 4 vCPUs (AMD EPYC), summing to 72 s.", "r²SCAN single point with band energies, 3 runs (6 atoms, 675 k-points): from 11 s (bands at 826 k-points) to 13 s (bands at 1,009 k-points) on 16 vCPUs (AMD EPYC), summing to 37 s.", "BoltzTraP2, band interpolation and Boltzmann transport, 3 runs (6 atoms, 5 bands): from 4 s (262 irreducible k-points) to 20 s (2,018 irreducible k-points) on 4 vCPUs (AMD EPYC), summing to 30 s.", "Together these used 17 vCPU-minutes."]}}